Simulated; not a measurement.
{"formula": "Ca2Pt4Ga3As", "space_group": "P-4m2", "property": "plasma frequency and Fermi velocity", "method": {"name": "r²SCAN", "program": "The DFT code and BoltzTraP2 26.3.1", "known_error": "In our tests on 28 metals, its plasma frequencies missed the measured ones by 13% in the median and were mostly too high, most of all in the magnets Fe and FeSn, at 1.7 and 2.6 times the measured."}, "notes": ["BoltzTraP2 interpolated the bands from 276 irreducible k-points. The sums over the Fermi surface are at 300 K, without spin–orbit coupling. The plasma frequency is Drude's, unscreened. All electrons are taken to have one mean free path λ, which isn't calculated. Correlations that make electrons heavier are left out."], "values": {"plasma_frequency_eV": 3.26, "rms_fermi_velocity_1e5_m_per_s": 5.26, "resistivity_times_mean_free_path_1e-16_ohm_m2": 25.3, "lowest_plasma_frequency_eV": 1.76, "highest_plasma_frequency_eV": 3.79, "resistivity_times_mean_free_path_along_best_axis_1e-16_ohm_m2": 18.5, "resistivity_times_mean_free_path_along_worst_axis_1e-16_ohm_m2": 91.6}, "structure": {"cell": {"a": 4.206, "c": 10.565}, "sites": [["Ca", "2g", 0, 0.5, 0.2542], ["Pt", "1a", 0, 0, 0], ["Pt", "1b", 0.5, 0.5, 0], ["Pt", "2g", 0, 0.5, 0.6339], ["Ga", "1c", 0.5, 0.5, 0.5], ["Ga", "2g", 0, 0.5, 0.8664], ["As", "1d", 0, 0, 0.5]], "relaxed_in": "r²SCAN", "starting_structure": "a calculated one from the Alexandria database"}, "ground_state": {"method": "r²SCAN", "program": "dft", "energy_above_hull_meV_per_atom": 61, "magnetic_order": "none"}, "notes_on_the_results": {"notes": ["The plasma frequency is 3.79 eV in the ab plane and 1.76 along c, with a root mean square of 3.26. On their own k-mesh, these sums have 0.27 states per eV and atom at the Fermi level.", "The resistivity times λ is 18.5 × 10⁻¹⁶ Ω m² in the ab plane and 91.6 along c, with a harmonic mean of 25.3."]}, "run_times": {"this_property": ["r²SCAN single point with band energies (10 atoms, 256 k-points, bands at 50 k-points): 37 s on 4 vCPUs (Intel Xeon).", "r²SCAN single point with band energies, 4 runs (10 atoms, 256 k-points): from 11 s (bands at 276 k-points) to 55 s (bands at 320 k-points) on 16 vCPUs, summing to 2.4 min.", "BoltzTraP2, band interpolation and Boltzmann transport, 3 runs (10 atoms, 8 bands): from 4 s (50 irreducible k-points) to 5 s (276 irreducible k-points) on 4 vCPUs (Intel Xeon), summing to 14 s.", "Together these used 41 vCPU-minutes."]}}